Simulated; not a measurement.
{"formula": "InTiI4", "space_group": "C2/m", "property": "effective masses", "method": {"name": "r²SCAN+U+rVV10 without spin–orbit coupling or phonons, as the bare bands' conductivity masses, averaged over each edge's carriers at 300 K", "program": "The DFT code and BoltzTraP2 26.3.1"}, "notes": ["The layers lie in the bc plane.", "A carrier's mass is the harmonic mean over directions.", "The distance to the next band is the least at one k-point, among the states within 0.1 eV of the edge.", "Spin–orbit coupling on its heavy atoms can change the masses markedly.", "The moments are held in their order, which a real crystal may have lost at 300 K. Another order, even of nearly the same energy, can halve or double a heavy mass.", "Values are capped at 50 mₑ. A heavier mass is only rough, and the interpolation's noise can make it far too light.", "These masses can depend strongly on the U, and with the same U two codes differed by a quarter in one of our tests. Real carriers in such a crystal may hop as small polarons, which are left out.", "The remaining notes are on the crystal's structure and ground state.", "In our tests on five chlorides and bromides, the gap in r²SCAN with a U was up to 1.5 eV too narrow.", "r²SCAN+U+rVV10 can choose the wrong magnetic order, or give one to a crystal that really has none.", "A U can give moments to a compound with one d electron that really has none, as it does the metal SrVO₃, and VO₂, whose ions really pair."], "caution": "Some of these results are doubtful; see the notes after them.", "values": {"electron_mass_mₑ": 4.5, "electron_masses_by_direction_mₑ": {"along b": 1.5, "at 2° from c": "over 50", "at 2° from the normal to the bc plane": "over 50"}, "electron_mass_within_layers_mₑ": 3.0, "electron_density_of_states_mass_mₑ": 7.4, "effective_density_of_conduction_states_at_300_K_per_cm3": 5e+20, "distance_to_the_next_conduction_band_of_its_spin_eV": 0.08, "hole_mass_mₑ": 0.44, "hole_masses_by_direction_mₑ": {"at 6° from c": 0.2, "along b": 0.79, "at 6° from the normal to the bc plane": 2.2}, "hole_mass_within_layers_mₑ": 0.32, "hole_density_of_states_mass_mₑ": 0.66, "effective_density_of_valence_states_at_300_K_per_cm3": 1.3e+19, "distance_to_the_next_valence_band_of_its_spin_eV": 0.81}, "structure": {"cell": {"a": 13.558, "b": 4.203, "c": 8.297, "beta": 105.49}, "sites": [["In", "2a", 0, 0, 0], ["Ti", "2d", 0, 0.5, 0.5], ["I", "4i", 0.1191, 0, 0.4074], ["I", "4i", 0.3653, 0, 0.1816]], "relaxed_in": "r²SCAN+U+rVV10 (U = 1.4 eV on Ti)", "starting_structure": "a calculated one from the Alexandria database"}, "ground_state": {"method": "r²SCAN+U+rVV10", "program": "dft", "energy_above_hull_meV_per_atom": 39, "magnetic_order": "antiferromagnetic"}, "notes_on_the_results": {"notes": ["Electrons: 1.54 mₑ along b, 67 at 2° from c and 690 at 2° from the normal to the bc plane, with a harmonic mean of 4.52. Within the layers the mass runs from 1.54 mₑ along b to 67 along c, with a harmonic mean of 3.02, or 2.99 with the heavier counted as 50. Their density-of-states mass, with all bands and valleys, is 7.36 mₑ. At the edge's own wavevector, the next band of its spin lies 0.26 eV higher. Among the states within 0.1 eV of the edge, that vertical distance falls to about 0.08 eV.", "The gap of these bands, 0.59 eV, is well under HSE06's, 1.10, but HSE06 can overstate the gaps of such compounds, so either may be the nearer.", "The real crystal may be a metal, without these band edges.", "The magnetic cell is twice as large as the crystal's primitive cell. That folds the bands, so the next band can be the same one, brought from another wavevector."], "on_the_method": {"known_error": "We have no test on magnets or on bands as narrow as its electrons', whose masses depend strongly on the functional and the U, and whose real carriers often hop as small polarons."}}, "run_times": {"this_property": ["r²SCAN+U+rVV10 single point with band energies, 7 runs (12 atoms, 96 k-points, spin-polarised): from 23 s (bands at 39 k-points) to 3.3 min (bands at 320 k-points) on 16 vCPUs (Intel Xeon), summing to 10 min.", "BoltzTraP2, band interpolation and Boltzmann transport (12 atoms, 6 bands, 764 irreducible k-points): 18 s on 4 vCPUs (AMD EPYC).", "Together these used 2.8 vCPU-hours."]}}